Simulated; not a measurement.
{"formula": "Li2PaBr6", "space_group": "P-31m", "property": "Bader charges", "method": {"name": "r²SCAN+rVV10, with Bader's analysis of the density", "program": "our DFT code", "known_error": "In our tests on over 100 crystals, our DFT code's and VASP's mean charges of an element differed by 0.01 e in the median, and by about 0.3 e at most, in perchlorates, where our DFT code's match a calculation with all the electrons."}, "notes": ["A Bader charge is not an oxidation state: in a salt it's usually smaller, and in an alloy it also counts how the atoms share the space.", "Our own script averages the atoms' charges, and gives any maximum of the density on a bond between two like atoms of a non-metal or metalloid to those atoms.", "The values leave out spin–orbit coupling.", "The remaining notes are on the crystal's structure and ground state.", "Few compounds of Pa have been made, so a missing competing phase is likelier than usual.", "A partly filled 5f shell has several states in r²SCAN, and a calculation can end in one that is up to 0.1 eV per atom above the lowest, with another gap and another ranking of the magnetic orders.", "r²SCAN puts the filled 5f levels of protactinium too high and the empty ones too low, so the real gap may be much wider than r²SCAN's, as it was by 1.5 to 2 eV in our tests of three dioxides.", "With spin–orbit coupling a gap in r²SCAN+rVV10 is usually too narrow, so it needn't be nearer the real one than the gap without.", "r²SCAN+rVV10 can choose the wrong magnetic order, or give one to a crystal that really has none."], "caution": "The crystal's structure or ground state is in some doubt; see the notes after the results.", "values": {"mean_charges_e": {"Li": 0.91, "Pa": 2.32, "Br": -0.69}, "mean_basin_volumes_Å3": {"Li": 3.9, "Pa": 20.5, "Br": 38.2}}, "structure": {"cell": {"a": 6.869, "c": 6.32}, "sites": [["Li", "2c", "1/3", "2/3", 0], ["Pa", "1a", 0, 0, 0], ["Br", "6k", 0.3397, 0, 0.2463]], "relaxed_in": "r²SCAN+rVV10", "starting_structure": "a guess, made by putting other elements into another crystal's structure, and relaxing or resizing it with learned potentials"}, "ground_state": {"method": "r²SCAN+rVV10", "program": "our DFT code", "energy_above_hull_meV_per_atom": 0, "magnetic_order": "ferromagnetic", "kind_of_order_is_decided_in_this_method": false}, "notes_on_the_results": {"notes": ["The remaining notes are on the crystal's structure and ground state.", "The ground state's moments on protactinium are the spins alone, without the orbital moments that spin–orbit coupling brings. The real moments on protactinium, and their order, may be quite different, or they may vanish.", "The magnetic order is undecided, since the lowest states are too close to rank with confidence."]}, "run_times": {"this_property": ["Our DFT code, r²SCAN+rVV10 single point with Bader charges (9 atoms, 150 k-points, spin-polarised): 49 s on 4 vCPUs (Intel Xeon)."]}}